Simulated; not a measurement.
{"formula": "MnH2Br4", "space_group": "P-1", "property": "refractive index and optical absorption", "method": {"name": "r²SCAN+U+rVV10 by independent particles, moved to HSE06's gap, without excitons, local fields, phonons or spin–orbit coupling", "program": "dft", "known_error": "We have no test on magnets, and in our tests on 54 other crystals with direct gaps over 1.2 eV, it missed the refractive index measured below the gap by 3% on average."}, "notes": ["In a magnet one shift for all transitions is crude, and those within an ion's own shell, which colour many such crystals, are missing. Local fields would lower the index and the absorption most for light polarised perpendicular to its chains.", "The onsets share the error of HSE06's gap. We have no test on such salts of divalent manganese, and in our tests on ten ionic halides without moments, to which it gave 4 to 6 eV, HSE06 was 1.1 to 2.6 eV narrower than the measured band gap.", "The remaining notes are on the crystal's structure and ground state.", "In our tests on five chlorides and bromides, the gap in r²SCAN with a U was up to 1.5 eV too narrow.", "r²SCAN+U+rVV10 can choose the wrong magnetic order, or give one to a crystal that really has none."], "caution": "The crystal's structure or ground state is in some doubt; see the notes after the results.", "structure": {"cell": {"a": 3.855, "b": 6.179, "c": 6.91, "alpha": 87.5, "beta": 89.78, "gamma": 94.03}, "sites": [["Mn", "1a", 0, 0, 0], ["H", "2i", 0.2134, 0.4416, 0.2512], ["Br", "2i", -0.0014, 0.2524, 0.3292], ["Br", "2i", 0.5265, 0.2376, 0.8346]], "relaxed_in": "r²SCAN+U+rVV10 (U = 1.7 eV on Mn)", "starting_structure": "a calculated one from the Alexandria database"}, "values": {"refractive_index_at_long_wavelengths": 1.87, "electronic_permittivity": 3.49, "refractive_index_at_589_nm": 1.91, "refractive_index_at_589_nm_by_polarisation": {"at 20° from c": 1.8, "at 29° from a": 1.83, "at 39° from b": 2.09}, "birefringence_at_long_wavelengths": 0.266, "birefringence_at_589_nm": 0.292, "abbe_number": 29, "onset_of_direct_absorption_at_1_per_μm_eV": 4.72, "onset_above_band_gap_eV": 0.49, "onset_of_direct_absorption_at_10_per_μm_eV": 5.46, "direct_absorption_at_589_nm_per_μm": 0, "efficiency_of_an_ideal_solar_cell_0.5_μm_thick_by_direct_absorption_percent": 0.0}, "ground_state": {"method": "r²SCAN+U+rVV10", "program": "dft", "energy_above_hull_meV_per_atom": 29, "magnetic_order": "antiferromagnetic"}, "notes_on_the_results": {"notes": ["Every transition is moved up by 0.65 eV, which makes the least direct gap 4.23 eV, as in HSE06. That is also its band gap.", "The transition across r²SCAN+U+rVV10's least direct gap is weak: its Kane energy 2|p|²/m is 0.03 eV, as a mean over polarisations. The first transition at that point whose mean Kane energy is 1 eV or more lies 1.51 eV higher.", "Direct absorption that is under 1 per μm, but can still matter in a thick piece, begins at the least direct gap of 4.23 eV.", "Some polarisation reaches 1 per μm at 4.69 eV, and at 5.32 eV all of them do, a spread of 0.63 eV. The first polarisation lies at 35° from b and the last at 14° from c, 87° apart.", "Up to 11 eV, the mean ε₂, smoothed by 0.1 eV, has a peak of 4.7 at 7.7 eV.", "The remaining notes are on the crystal's structure and ground state.", "The crystal's relaxation moved far from the starting structure."]}, "run_times": {"this_property": ["HSE06 single point with band energies (14 atoms, 20 k-points, bands at 7 k-points, spin-polarised): 29 s on 16 vCPUs (Intel Xeon).", "r²SCAN+U+rVV10 single point with independent-particle optics (14 atoms, 126 k-points, 63-point k-mesh for the optics, 116 bands, k·p interpolation between the k-points, spin-polarised): 63 s on 16 vCPUs (Intel Xeon).", "r²SCAN+U+rVV10 single point with independent-particle optics (14 atoms, 126 k-points, 1 k-point for the optics, 42 empty bands, spin-polarised): 66 s on 16 vCPUs (Intel Xeon).", "Together these used 42 vCPU-minutes."]}}